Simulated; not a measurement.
{"formula": "BiCl2F", "space_group": "Immm", "property": "band gap", "method": {"name": "HSE06, without phonons or spin–orbit coupling, but for the values that name the coupling", "program": "dft", "known_error": "In our tests on 56 compounds of Tl, Pb or Bi, HSE06 without spin–orbit coupling missed the measured gap by 0.5 eV on average, and was usually too wide."}, "notes": ["HSE06's band edges were sought on its k-mesh, at points where the ground state's bands lie at or near their edges, and where its own levels pointed to a narrower gap. So a place that symmetry doesn't fix is usually taken from those bands, and is only rough.", "The change that spin–orbit coupling makes to the gap is from HSE06 made self-consistent with it.", "In our tests on 16 gaps under 4 eV, HSE06 with the coupling was 0.2 eV narrower than measured on average, and it can be 1 eV narrower in an ionic crystal.", "Coordinates of k are in the reciprocal axes of the conventional cell."], "caution": "The crystal's structure or ground state is in some doubt; see the notes after the results.", "values": {"band_gap_eV": 3.66, "gap_type": "indirect", "valence_top_at": "zone-boundary point k = (0.5, 0.5, 0.5)", "conduction_bottom_at": "near k = (0, 0.37, 1)", "least_direct_gap_eV": 4.05, "least_direct_gap_at": "zone-boundary point k = (0, 0.5, 0.5)", "band_gap_with_spin_orbit_eV": 2.76, "least_direct_gap_with_spin_orbit_eV": 3.15}, "structure": {"cell": {"a": 4.105, "b": 4.506, "c": 10.927}, "sites": [["Bi", "2a", 0, 0, 0], ["Cl", "4j", 0.5, 0, 0.1659], ["F", "2d", 0.5, 0, 0.5]], "relaxed_in": "r²SCAN+rVV10", "starting_structure": "a calculated one from the Alexandria database"}, "ground_state": {"method": "r²SCAN+rVV10", "program": "dft", "energy_above_hull_meV_per_atom": 67, "band_gap_eV": 3.06, "band_gap_with_spin_orbit_eV": 2.22, "magnetic_order": "none"}, "notes_on_the_results": {"notes": ["The remaining notes are on the crystal's structure and ground state.", "The crystal's relaxation moved far from the starting structure."]}, "run_times": {"this_property": ["HSE06 single point with band energies, 2 runs (4 atoms): 8 s (32 k-points, bands at 3 k-points) and 13 s (48 k-points, bands at 5 k-points) on 16 vCPUs (Intel Xeon).", "HSE06+SOC single point with band energies (4 atoms, 32 k-points, bands at 3 k-points): 18 s on 16 vCPUs (AMD EPYC).", "Together these used 10 vCPU-minutes."]}}